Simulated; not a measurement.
{"formula": "Na3WF7", "space_group": "Cm", "property": "band gap", "method": {"name": "HSE06, without phonons or spin–orbit coupling", "program": "dft", "known_error": "In our one test on a magnet of a 4d or 5d metal HSE06's gap was about 2 eV wider than the measured one, and in 44 magnetic insulators of 3d metals it missed by 0.7 eV on average."}, "notes": ["The least direct gap is taken within one spin.", "HSE06's band edges were sought on its k-mesh, at points where the ground state's bands lie at or near their edges, and where its own levels pointed to a narrower gap. So a place that symmetry doesn't fix is usually taken from those bands, and is only rough.", "Excitations within a partly filled d shell can absorb light far below this gap.", "Spin–orbit coupling, which is left out, may change this gap.", "An atomic sphere holds only a third to three quarters of a 4d or 5d ion's spin.", "Coordinates of k are in the reciprocal axes of the conventional cell.", "The remaining notes are on the crystal's structure and ground state.", "The gap in r²SCAN+U may be too narrow, but a U on Mo or W can also open a gap in a crystal that is really a metal.", "The magnetic orders were compared without spin–orbit coupling, which is strong on W, and can change which is lowest.", "r²SCAN+U can choose the wrong magnetic order, or give one to a crystal that really has none."], "caution": "The crystal's structure or ground state is in some doubt; see the notes after the results.", "values": {"band_gap_eV": 3.77, "gap_type": "indirect, but nearly direct", "valence_top_at": "near k = (0, 0.69, 0.5)", "conduction_bottom_at": "zone-boundary point k = (1, 0, −0.5)", "least_direct_gap_eV": 3.78, "least_direct_gap_at": "zone-boundary point k = (1, 0, −0.5)", "band_gap_with_spin_orbit_eV": null, "sizes_of_the_largest_moments_within_atomic_spheres_μB": {"W": 0.98}}, "structure": {"cell": {"a": 7.501, "b": 7.772, "c": 6.09, "beta": 124.03}, "sites": [["Na", "2a", 0, 0, 0], ["Na", "4b", 0.0264, 0.2718, 0.5683], ["W", "2a", 0.4753, 0, 0.0315], ["F", "2a", 0.1485, 0, 0.7601], ["F", "2a", 0.3575, 0, 0.2674], ["F", "2a", 0.6585, 0, 0.8812], ["F", "4b", 0.1766, 0.3318, 0.3098], ["F", "4b", 0.3952, 0.2304, 0.8357]], "relaxed_in": "r²SCAN+U (U = 3 eV on W)", "starting_structure": "a calculated one from the Alexandria database"}, "ground_state": {"method": "r²SCAN+U", "program": "dft", "energy_above_hull_meV_per_atom": 0, "band_gap_eV": 3.97, "band_gap_with_spin_orbit_eV": 3.85, "magnetic_order": "ferromagnetic", "kind_of_order_is_decided_in_this_method": false}, "notes_on_the_results": {"notes": ["At their nearest, the two edges' k-points lie 0.25 Å⁻¹ apart.", "Both edges belong to the majority spin.", "HSE06 with spin–orbit coupling isn't set up here for magnets. The change that the coupling makes in r²SCAN+U would leave a gap of 3.65 eV, but what it does to this partly filled shell there needn't hold in HSE06.", "The remaining notes are on the crystal's structure and ground state.", "The magnetic order is undecided, since the lowest states are too close to rank with confidence.", "The gap depends on the order: in r²SCAN+U and on the same k-points, another state, with opposed spins and no net moment, has a gap that is 0.05 eV wider."]}, "run_times": {"this_property": ["HSE06 single point with band energies, 2 runs (11 atoms, 36 k-points, bands at 6 k-points, spin-polarised): 20 to 28 s each on 16 vCPUs (AMD EPYC).", "PBEsol+U single point, 2 runs (11 atoms, 16 k-points, spin-polarised): 7 to 12 s each on 4 vCPUs (Intel Xeon).", "PBEsol+U search for the lowest filling of the orbitals (11 atoms, 16 k-points, spin-polarised, light settings): 12 s on 4 vCPUs (Intel Xeon).", "Together these used 15 vCPU-minutes."]}}